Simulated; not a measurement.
{"formula": "Ag3AuF8", "space_group": "C222", "property": "phonon spectrum", "method": {"name": "harmonic phonons by finite displacements in r²SCAN", "program": "Our DFT code for the forces and phonopy 4.13 for the interpolation, with our own scripts for the force constants and sums", "known_error": "In our tests of r²SCAN, 11 of 136 crystals with a measured structure had an imaginary mode, and in 7 crystals whose lowest mode was at 20i to 73i cm⁻¹, VASP's lay within 9 cm⁻¹ of it."}, "notes": ["The force constants are from frozen waves at 6 distinct wavevectors, on a superlattice that is at least 10 Å across. The softest waves were calculated again with more k-points.", "The electrons are smeared by 0.15 eV, which weakens any anomaly that comes from the Fermi surface.", "The zone's boundary is listed only where a wave doubles the cell.", "The k-points can move a metal's low modes far: in our tests a denser mesh raised one by half in one metal, and made a large imaginary one real in another.", "The spectrum is that of this magnetic state, and weak moments that the real metal lacks could hide an instability.", "The dispersion's lines are in the reciprocal axes of the conventional cell, and run from Γ up to the wave that doubles the primitive cell. A point with * is interpolated, which is least sure for the lowest branches, and can make a real mode imaginary. A mode with * that lies below the lowest calculated one may be the interpolation's own error.", "A negative frequency is an imaginary one.", "Wavevectors q are in the reciprocal axes of the conventional cell. After ≡ comes the shortest equivalent one.", "The values leave out spin–orbit coupling.", "The remaining notes are on the crystal's structure and ground state.", "Without a U, r²SCAN can turn an insulating oxide or halide with moments into a metal.", "r²SCAN can give a metal moments that are too large, or that the real one lacks, and can choose the wrong order."], "caution": "Some of these results are doubtful; see the notes after them.", "values": {"has_imaginary_modes": true, "most_imaginary_frequency_cm-1": -13, "most_imaginary_at": "q = (0, 0, 1/2)", "highest_frequency_cm-1": 599, "optical_frequencies_at_gamma_cm-1": [-11, 36, 47, 54, 60, 65, 81, 88, 95, 109, 151, 160, 161, 166, 172, 180, 188, 196, 197, 200, 222, 236, 241, 286, 292, 294, 336, 406, 421, 525, 563, 579, 587], "frequencies_at_zone_boundary_cm-1": {"q = (0, 0, 1/2)": [-13, -9, 21, 30, 41, 53, 56, 78, 80, 95, 105, 119, 120, 133, 141, 148, 166, 172, 177, 183, 201, 212, 219, 222, 233, 269, 280, 289, 298, 329, 391, 406, 530, 564, 571, 590], "q = (1, 0, 0) ≡ (0, 1, 0)": [-12, 14, 20, 22, 41, 51, 52, 69, 70, 78, 80, 84, 103, 152, 155, 157, 167, 170, 171, 189, 197, 199, 201, 226, 235, 242, 287, 294, 300, 336, 406, 421, 525, 563, 579, 587], "q = (1, 0, 1/2) ≡ (0, 1, 1/2)": [-9, 24, 40, 45, 53, 54, 72, 79, 86, 98, 103, 105, 121, 125, 131, 155, 155, 165, 186, 192, 202, 212, 222, 224, 234, 268, 281, 292, 298, 329, 390, 407, 530, 564, 571, 590], "q = (1/2, 1/2, 1/2)": [6, 39, 49, 53, 60, 63, 63, 76, 77, 90, 90, 114, 136, 141, 145, 151, 170, 171, 186, 191, 209, 217, 219, 231, 231, 236, 251, 284, 296, 310, 411, 411, 541, 559, 572, 587], "q = (1/2, 1/2, 0)": [12, 16, 43, 52, 58, 60, 71, 75, 80, 91, 109, 121, 127, 138, 146, 161, 166, 172, 177, 182, 182, 190, 200, 221, 260, 280, 281, 294, 307, 325, 394, 395, 534, 557, 571, 599]}, "dispersion_cm-1": {"(ζ, 0, 0)": {"ζ = 0": [-11, 0, 0, 0, 36, 47, 54, 60, 65, 81, 88, 95, 109, 151, 160, 161, 166, 172, 180, 188, 196, 197, 200, 222, 236, 241, 286, 292, 294, 336, 406, 421, 525, 563, 579, 587], "ζ = 1/2*": [11, 16, 43, 50, 54, 63, 71, 75, 78, 95, 109, 121, 126, 146, 148, 154, 164, 171, 179, 184, 184, 190, 199, 221, 260, 279, 283, 293, 307, 325, 394, 394, 534, 557, 571, 599], "ζ = 1": [-12, 14, 20, 22, 41, 51, 52, 69, 70, 78, 80, 84, 103, 152, 155, 157, 167, 170, 171, 189, 197, 199, 201, 226, 235, 242, 287, 294, 300, 336, 406, 421, 525, 563, 579, 587]}, "(0, ζ, 0)": {"ζ = 0": [-11, 0, 0, 0, 36, 47, 54, 60, 65, 81, 88, 95, 109, 151, 160, 161, 166, 172, 180, 188, 196, 197, 200, 222, 236, 241, 286, 292, 294, 336, 406, 421, 525, 563, 579, 587], "ζ = 1/2*": [-14, 5, 14, 31, 35, 44, 53, 64, 66, 82, 86, 89, 106, 151, 155, 157, 169, 170, 180, 186, 194, 198, 199, 224, 235, 242, 286, 294, 299, 336, 406, 421, 525, 563, 579, 587], "ζ = 7/12*": [-14, 8, 15, 30, 40, 44, 53, 65, 67, 83, 85, 88, 105, 152, 155, 156, 169, 170, 178, 187, 194, 199, 199, 225, 235, 242, 286, 294, 299, 336, 406, 421, 525, 563, 579, 587], "ζ = 1": [-12, 14, 20, 22, 41, 51, 52, 69, 70, 78, 80, 84, 103, 152, 155, 157, 167, 170, 171, 189, 197, 199, 201, 226, 235, 242, 287, 294, 300, 336, 406, 421, 525, 563, 579, 587]}, "(0, 0, ζ)": {"ζ = 0": [-11, 0, 0, 0, 36, 47, 54, 60, 65, 81, 88, 95, 109, 151, 160, 161, 166, 172, 180, 188, 196, 197, 200, 222, 236, 241, 286, 292, 294, 336, 406, 421, 525, 563, 579, 587], "ζ = 1/4*": [-10, 8, 21, 37, 44, 47, 49, 58, 72, 81, 99, 102, 135, 151, 152, 157, 158, 164, 178, 183, 189, 199, 215, 220, 253, 257, 275, 291, 292, 333, 399, 415, 527, 564, 575, 589], "ζ = 5/12*": [-14, -3, 20, 32, 42, 53, 54, 77, 80, 88, 105, 115, 124, 138, 142, 149, 165, 175, 177, 183, 199, 201, 219, 221, 245, 267, 276, 289, 297, 330, 392, 408, 530, 564, 571, 590], "ζ = 1/2": [-13, -9, 21, 30, 41, 53, 56, 78, 80, 95, 105, 119, 120, 133, 141, 148, 166, 172, 177, 183, 201, 212, 219, 222, 233, 269, 280, 289, 298, 329, 391, 406, 530, 564, 571, 590]}}, "density_of_states": {"bin_width_cm-1": 40, "percent_of_modes": [8, 17, 8, 11, 15, 8, 7, 6, 2, 2, 4, 0, 0, 4, 7], "percent_imaginary": 0.3}, "mean_frequency_cm-1": null, "zero_point_energy_meV_per_atom": null, "vibrational_entropy_J_per_K_mol_atoms": null, "isochoric_heat_capacity_J_per_K_mol_atoms": null}, "structure": {"cell": {"a": 5.413, "b": 11.318, "c": 6.567}, "sites": [["Ag", "2a", 0, 0, 0], ["Ag", "4k", 0.25, 0.25, 0.7465], ["Au", "2d", 0, 0, 0.5], ["F", "4g", 0, 0.195, 0], ["F", "4h", 0, 0.2399, 0.5], ["F", "8l", 0.2511, 0.4958, 0.7112]], "relaxed_in": "r²SCAN", "starting_structure": "a calculated one from the Alexandria database"}, "ground_state": {"method": "r²SCAN", "program": "our DFT code", "energy_above_hull_meV_per_atom": 116, "magnetic_order": "antiferromagnetic"}, "notes_on_the_results": {"notes": ["There are imaginary modes at 4 of the 6 wavevectors that were calculated. The lowest calculated mode is 13i cm⁻¹ at q = (0, 0, 1/2). It has 71% of its kinetic energy on Au and 24% on F, and moves the atoms mostly along a. So in r²SCAN the crystal would distort at 0 K, but that functional can invent such a mode in a magnetic metal. In our test it gave a stable ferromagnet (hcp Co) a mode of about 250i cm⁻¹ in two codes, where PBEsol has a real one at 266 cm⁻¹.", "The sums over the modes don't count as values, since they need every mode to be real. With every imaginary mode, which is 0.3% of all, taken as a real one of the same size, the sums over the zone give a mean frequency of 211 cm⁻¹, a zero-point energy of 39.2 meV per atom, and at 298 K an entropy of 34.4 and a heat capacity of 22.2 J/(K·mol of atoms). The lowest gap in the spectrum runs from 336 to 390 cm⁻¹.", "It's calculated as a metal, without LO–TO splitting, so if the real crystal has a gap, the top of each band of modes may be too low.", "The forces are those of its calculated antiferromagnetic order at 0 K."]}, "run_times": {"this_property": ["Our DFT code, r²SCAN single point, 125 runs (spin-polarised): from 95 s (24 atoms, 192 k-points) to 13 min (48 atoms, 96 k-points) on 16 vCPUs, summing to 13 h.", "Our DFT code, r²SCAN single point, 59 runs (48 atoms, 192 k-points, spin-polarised): 3.1 to 15 min each on 32 vCPUs, summing to 7.7 h.", "phonopy, phonon spectrum and thermal properties from given force constants (12 atoms): 1 s on 4 vCPUs (AMD EPYC).", "phonopy, phonon density of states from given force constants (12 atoms): 1 s on 4 vCPUs (AMD EPYC).", "phonopy, phonon dispersion from given force constants (12 atoms): 1 s on 4 vCPUs (AMD EPYC).", "Together these used 447 vCPU-hours."]}}